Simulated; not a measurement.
{"formula": "Cu6I5Cl", "space_group": "P3m1", "property": "relaxed structure and formation energy", "method": {"name": "r²SCAN+rVV10", "program": "our DFT code", "known_error": "On layered crystals in our tests, it missed measured formation enthalpies by 0.08 eV per atom and volumes by 1.9% on average. Its competing phases and elements may have used any of our builds. Put on one zero, their energies agreed within 0.13 meV per atom in nine of ten, but about one magnetic run in fifty ended in another state."}, "notes": ["A learned potential took the relaxation's first steps, and DFT finished it. No distortion of lower symmetry was looked for, except any that an order of spins or orbitals brings, so the crystal may be unstable against one.", "The values with spin–orbit coupling rest on a further run, with no atom moved. All the others leave it out. In our tests on six compounds, our DFT code and VASP differed by 0.01 eV per atom on average in the coupling's effect on the formation energy.", "The hull is built from a list of measured and predicted phases of these elements, in the same method. Most of those were relaxed by a learned potential and then loosely by DFT, which in a few left the potential's cell as it was.", "In our tests the cohesive energies of 22 transition metals missed by 0.4 eV per atom on average, and a compound carries its elements' errors in proportion.", "A label such as Cu1 counts that element's sites, in the structure's order.", "The formation energy is relative to fcc Cu, solid I₂ and Cl₂ molecules.", "Our list of phases has no other structure of this formula, so none was compared.", "r²SCAN binds monovalent Cu in halides too weakly against divalent Cu and the metal, by 0.3 to 0.5 eV for each Cu atom in our tests against measurement. So it makes the real CuCl, CuBr and CuI unstable, and halides with less Cu too stable.", "r²SCAN+rVV10 puts Cu's and Ag's filled d levels too high, so such a compound's gap is typically 1 to 2 eV too narrow, and can close.", "With spin–orbit coupling a gap in r²SCAN+rVV10 is usually too narrow, so it needn't be nearer the real one than the gap without."], "structure": {"cell": {"a": 4.057, "c": 21.023}, "sites": [["Cu", "1a", 0, 0, 0], ["Cu", "1a", 0, 0, 0.3116], ["Cu", "1a", 0, 0, 0.6562], ["Cu", "1b", "1/3", "2/3", 0.0625], ["Cu", "1b", "1/3", "2/3", 0.3778], ["Cu", "1c", "2/3", "1/3", 0.7187], ["I", "1a", 0, 0, 0.1225], ["I", "1a", 0, 0, 0.4348], ["I", "1a", 0, 0, 0.7786], ["I", "1b", "1/3", "2/3", 0.9398], ["I", "1c", "2/3", "1/3", 0.5959], ["Cl", "1b", "1/3", "2/3", 0.269]], "relaxed_in": "r²SCAN+rVV10", "before_relaxation": {"source": "a calculated one, made by putting other elements into a structure from the Materials Project or the Crystallography Open Database and relaxing it with the learned potential PET-OMat", "space_group": "P3m1", "cell": {"a": 4.123, "c": 22.086}, "sites": [["Cu", "1a", 0, 0, 0], ["Cu", "1a", 0, 0, 0.3202], ["Cu", "1a", 0, 0, 0.6578], ["Cu", "1b", "1/3", "2/3", 0.0611], ["Cu", "1b", "1/3", "2/3", 0.3812], ["Cu", "1c", "2/3", "1/3", 0.7187], ["I", "1a", 0, 0, 0.1176], ["I", "1a", 0, 0, 0.4364], ["I", "1a", 0, 0, 0.7755], ["I", "1b", "1/3", "2/3", 0.9431], ["I", "1c", "2/3", "1/3", 0.6009], ["Cl", "1b", "1/3", "2/3", 0.2764]]}}, "values": {"formation_energy_eV_per_atom": -0.228, "energy_above_hull_meV_per_atom": 39, "cohesive_energy_eV_per_atom": 3.01, "band_gap_eV": 1.48, "gap_is_direct": true, "least_direct_gap_eV": 1.48, "density_g_per_cm3": 5.83, "volume_Å3_per_atom": 24.97, "magnetic_order": "none", "formation_energy_with_spin_orbit_eV_per_atom": -0.216, "band_gap_with_spin_orbit_eV": 1.23, "least_direct_gap_with_spin_orbit_eV": 1.23, "dimensions_of_bonding": 2, "is_polar": true, "nearest_neighbours_Å": {"Cu–Cl": 2.29, "Cu–I": 2.57}, "neighbours": {"Cu1, Cu3, Cu4 and Cu6": "4 I at 2.57 to 2.66 Å and 3 Cu at 2.69 Å [CuI₄ tetrahedron, angles 99 to 118°]", "Cu2": "3 Cl at 2.51 Å, 1 I at 2.59 Å and 3 Cu at 2.72 Å [CuCl₃I tetrahedron]", "Cu5": "1 Cl at 2.29 Å, 3 I at 2.63 Å and 3 Cu at 2.72 Å [CuClI₃ tetrahedron, angles 101 to 117°]", "I1, I2, I3, I4 and I5": "4 Cu at 2.57 to 2.66 Å", "Cl": "4 Cu (1 at 2.29 and 3 at 2.51 Å)"}, "lowest_mixture_of_other_formulas": [{"formula": "Cu4I5", "space_group": "I-4", "share_of_atoms": 0.75, "formation_energy_eV_per_atom": -0.215, "structure_is_from": "OQMD"}, {"formula": "Cu3Cl4", "space_group": "I-42m", "share_of_atoms": 0.146, "formation_energy_eV_per_atom": -0.725, "structure_is_from": "OQMD"}, {"formula": "Cu", "share_of_atoms": 0.104}], "energy_above_that_mixture_meV_per_atom": 39}, "notes_on_the_results": {"notes": ["Through their 4 I, Cu1, Cu3, Cu4 and Cu6 each share edges with 3 Cu, and corners with 6 Cu (Cu–I–Cu 99°). Through its 1 I and 3 Cl, Cu2 shares edges with 3 Cu, and corners with 6 Cu (Cu–Cl–Cu 108°). Through its 3 I and 1 Cl, Cu5 shares edges with 3 Cu, and corners with 6 Cu (Cu–I–Cu 101°).", "The strongest bonds, judged by their lengths, form layers, and the shortest contact between those is I–Cl at 3.87 Å.", "No moments survive from a start with parallel spins.", "The band gap is direct, at Γ."]}, "run_times": {"relaxation_and_ground_state": ["Our DFT code, r²SCAN+rVV10 single point, 2 runs (12 atoms): 13 s (25 k-points) and 23 s (36 k-points, spin-polarised) on 4 vCPUs (Intel Xeon).", "Our DFT code, r²SCAN+rVV10 relaxation (12 atoms, 36 k-points, 6 steps): 36 s on 4 vCPUs (Intel Xeon).", "Our DFT code, r²SCAN+rVV10 relaxation (12 atoms, 162 k-points, 2 steps): 8 s on 16 vCPUs (Intel Xeon).", "Our DFT code, r²SCAN+rVV10 single point with band energies, 2 runs (12 atoms, 36 k-points): 12 s (bands at 4 k-points) and 37 s (bands at 32 k-points) on 4 vCPUs (Intel Xeon).", "Our DFT code, r²SCAN+rVV10+SOC single point with band energies, 2 runs (12 atoms, 25 k-points): 12 s (with a search for the band edges over many further k-points) and 14 s (bands at 8 k-points) on 16 vCPUs (Intel Xeon).", "Together these used 17 vCPU-minutes."]}}